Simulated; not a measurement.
{"formula": "CuC5N2H5I", "space_group": "P-1", "property": "effective masses", "method": {"name": "r²SCAN+rVV10 without spin–orbit coupling or phonons, as the bare bands' conductivity masses, averaged over each edge's carriers at 300 K", "program": "The DFT code and BoltzTraP2 26.3.1"}, "notes": ["A carrier's mass is the harmonic mean over directions.", "The distance to the next band is the least at one k-point, among the states within 0.1 eV of the edge.", "Spin–orbit coupling on its heavy atoms can change the masses markedly.", "Values are capped at 50 mₑ. A heavier mass is only rough, and the interpolation's noise can make it far too light.", "The remaining notes are on the crystal's structure and ground state.", "r²SCAN binds monovalent Cu in halides too weakly against divalent Cu and the metal, by 0.3 to 0.5 eV for each Cu atom in our tests against measurement. So it makes the real CuCl, CuBr and CuI unstable, and halides with less Cu too stable.", "r²SCAN+rVV10 puts Cu's and Ag's filled d levels too high, so such a compound's gap is typically 0.6 to 1.1 eV too narrow, and can close."], "caution": "Some of these results are doubtful; see the notes after them.", "structure": {"cell": {"a": 4.14, "b": 7.679, "c": 10.501, "alpha": 88.56, "beta": 87.9, "gamma": 79.14}, "sites": [["Cu", "2i", 0.1881, 0.3786, 0.0613], ["C", "2i", 0.1332, 0.5621, 0.6574], ["C", "2i", 0.133, 0.2782, 0.3353], ["C", "2i", 0.3871, 0.0118, 0.6752], ["C", "2i", 0.455, 0.0465, 0.4393], ["C", "2i", 0.4823, 0.912, 0.783], ["N", "2i", 0.2139, 0.19, 0.4434], ["N", "2i", 0.2814, 0.2345, 0.2202], ["H", "2i", 0.0286, 0.4452, 0.6376], ["H", "2i", 0.1956, 0.1287, 0.6798], ["H", "2i", 0.2609, 0.5363, 0.7469], ["H", "2i", 0.3054, 0.5787, 0.579], ["H", "2i", 0.3652, 0.9472, 0.8752], ["I", "2i", 0.2355, 0.7144, 0.0854]], "relaxed_in": "r²SCAN+rVV10", "starting_structure": "a measured one from the Crystallography Open Database"}, "values": {"electron_mass_mₑ": 3.0, "electron_masses_by_direction_mₑ": {"at 18° from [101]": 1.3, "at 30° from [10−1]": 5.6, "at 6° from the normal to the ac plane": 22}, "electron_mass_within_layers_mₑ": 2.5, "electron_density_of_states_mass_mₑ": 5.0, "effective_density_of_conduction_states_at_300_K_per_cm3": 2.8e+20, "conduction_bottom_at": "Γ", "distance_to_the_next_conduction_band_eV": 1.1, "hole_mass_mₑ": 4.1, "hole_masses_by_direction_mₑ": {"at 7° from the normal to the ac plane": 2.2, "at 7° from a": 3.6, "normal to the ab plane": "over 50"}, "hole_mass_within_layers_mₑ": 4.6, "hole_density_of_states_mass_mₑ": 4.2, "effective_density_of_valence_states_at_300_K_per_cm3": 2.1e+20, "valence_top_at": "Γ", "distance_to_the_next_valence_band_eV": 0.16}, "ground_state": {"method": "r²SCAN+rVV10", "program": "dft", "energy_above_hull_meV_per_atom": 195, "magnetic_order": "none"}, "notes_on_the_results": {"notes": ["Holes, whose edge lies at Γ: 2.25 mₑ at 7° from the normal to the ac plane, 3.61 at 7° from a and 110 normal to the ab plane, with a harmonic mean of 4.10. Within the layers the mass runs from 3.56 mₑ at 5° from a to 6.56 along [01−1], with a harmonic mean of 4.62. Their density-of-states mass, with all bands and valleys, is 4.19 mₑ. At the edge's own wavevector, the next band lies 0.25 eV lower. Among the states within 0.1 eV of the edge, that vertical distance falls to about 0.16 eV.", "The gap of these bands, 0.74 eV, is well under HSE06's with spin–orbit coupling, 1.50, so their edges may be other states than the real ones, or have other shapes."], "on_the_method": {"known_error": "We have no test on bands as narrow as its electrons' and holes', whose masses depend strongly on the functional, and whose real carriers often hop as small polarons."}}, "run_times": {"this_property": ["r²SCAN+rVV10 single point with band energies, 5 runs (28 atoms, 72 k-points): from 20 s (bands at 84 k-points) to 34 s (bands at 320 k-points) on 16 vCPUs (AMD EPYC), summing to 2.3 min.", "BoltzTraP2, band interpolation and Boltzmann transport (28 atoms, 5 bands, 611 irreducible k-points): 6 s on 4 vCPUs (Intel Xeon).", "Together these used 37 vCPU-minutes."]}}